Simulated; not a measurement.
{"formula": "Mg2Pt4Al3", "space_group": "Cmce", "property": "relaxed structure and formation energy", "method": {"name": "r²SCAN", "program": "our DFT code", "known_error": "On alloys and other crystals with few anions or none in our tests, it missed measured formation enthalpies by 0.05 eV per atom and volumes by 1.5% on average. Its competing phases and elements may have used any of our builds. Put on one zero, their energies agreed within 0.13 meV per atom in nine of ten, but about one magnetic run in fifty ended in another state."}, "notes": ["A learned potential took the relaxation's first steps, and DFT finished it. No distortion of lower symmetry was looked for, except any that an order of spins or orbitals brings, so the crystal may be unstable against one.", "The values with spin–orbit coupling rest on a further run, with no atom moved. All the others leave it out. In our tests on six compounds, our DFT code and VASP differed by 0.01 eV per atom on average in the coupling's effect on the formation energy.", "The hull is built from a list of measured and predicted phases of these elements, in the same method. Most of those were relaxed by a learned potential and then loosely by DFT, which in a few left the potential's cell as it was.", "In our tests the cohesive energies of 22 transition metals missed by 0.4 eV per atom on average, and a compound carries its elements' errors in proportion.", "The states at the Fermi level are averaged over about 0.1 eV.", "A label such as Pt1 counts that element's sites, in the structure's order.", "The formation energy is relative to hcp Mg, fcc Pt and fcc Al.", "Our list of phases has no other structure of this formula, so none was compared."], "structure": {"cell": {"a": 5.564, "b": 14.807, "c": 7.138}, "sites": [["Mg", "8f", 0, 0.096, 0.407], ["Pt", "8e", 0.25, 0.4365, 0.25], ["Pt", "8f", 0, 0.175, 0.035], ["Al", "4a", 0, 0, 0], ["Al", "8e", 0.25, 0.2673, 0.25]], "relaxed_in": "r²SCAN", "before_relaxation": {"source": "a calculated one from the Alexandria database", "space_group": "Cmce", "cell": {"a": 5.611, "b": 14.845, "c": 7.209}, "sites": [["Mg", "8f", 0, 0.0976, 0.4094], ["Pt", "8e", 0.25, 0.4377, 0.25], ["Pt", "8f", 0, 0.1754, 0.0359], ["Al", "4a", 0, 0, 0], ["Al", "8e", 0.25, 0.268, 0.25]]}}, "values": {"formation_energy_eV_per_atom": -0.954, "energy_above_hull_meV_per_atom": 69, "cohesive_energy_eV_per_atom": 5.06, "band_gap_eV": 0.0, "states_at_fermi_level_per_eV_per_atom": 0.32, "unenhanced_sommerfeld_coefficient_mJ_per_K2_per_mol_of_atoms": 0.75, "density_g_per_cm3": 10.28, "volume_Å3_per_atom": 16.33, "magnetic_order": "none", "formation_energy_with_spin_orbit_eV_per_atom": -0.924, "band_gap_with_spin_orbit_eV": 0.0, "states_at_fermi_level_with_spin_orbit_per_eV_per_atom": 0.32, "dimensions_of_bonding": 3, "is_polar": false, "nearest_neighbours_Å": {"Pt–Al": 2.45, "Mg–Pt": 2.86}, "neighbours": {"Mg": "8 Pt (7 at 2.86 to 3.05 and 1 at 3.51 Å), 7 Al at 3.10 to 3.47 Å and 3 Mg (1 at 3.14 and 2 at 3.57 Å)", "Pt1": "3 Al (2 at 2.45 and 1 at 2.51 Å), 4 Pt (2 at 2.78 and 2 at 2.97 Å) and 4 Mg (2 at 2.86 and 2 at 2.96 Å)", "Pt2": "5 Al (2 at 2.48, 1 at 2.60 and 2 at 2.61 Å), 4 Mg (1 at 2.90, 2 at 3.05 and 1 at 3.51 Å) and 2 Pt at 2.97 Å", "Al1": "6 Pt (4 at 2.45 and 2 at 2.60 Å) and 6 Mg (4 at 3.19 and 2 at 3.23 Å) [distorted icosahedron]", "Al2": "5 Pt (2 at 2.48, 1 at 2.51 and 2 at 2.61 Å), 2 Al at 2.78 Å and 4 Mg (2 at 3.10 and 2 at 3.47 Å)"}, "lowest_mixture_of_other_formulas": [{"formula": "Mg2Pt3Al2", "space_group": "R-3m", "share_of_atoms": 0.778, "formation_energy_eV_per_atom": -0.999, "structure_is_from": "Alexandria"}, {"formula": "PtAl", "space_group": "P2_13", "share_of_atoms": 0.222, "formation_energy_eV_per_atom": -1.11, "structure_is_from": "the Materials Project"}], "energy_above_that_mixture_meV_per_atom": 69}, "notes_on_the_results": {"notes": ["No lower state came from starting with parallel spins."]}, "run_times": {"relaxation_and_ground_state": ["The learned potential PET-MAD, first guess at the structure, which DFT may not use (18 atoms): 10 s on 4 vCPUs (AMD EPYC).", "Our DFT code, r²SCAN single point, 2 runs (18 atoms): 25 s (120 k-points, light settings) and 29 s (36 k-points, spin-polarised) on 4 vCPUs (Intel Xeon).", "Our DFT code, r²SCAN single point, 3 runs (18 atoms): from 9 s (120 k-points, spin-polarised, light settings) to 12 s (320 k-points) on 16 vCPUs (AMD EPYC), summing to 32 s.", "Our DFT code, r²SCAN relaxation (18 atoms, 144 k-points, 5 steps): 10 s on 16 vCPUs (AMD EPYC).", "Our DFT code, r²SCAN single point with band energies (18 atoms, 160 k-points, bands at 152 k-points): 18 s on 16 vCPUs (AMD EPYC).", "Our DFT code, r²SCAN single point with density of states (18 atoms, 72 k-points, 576-point k-mesh for the density of states): 10 s on 16 vCPUs (AMD EPYC).", "Our DFT code, r²SCAN+SOC single point with density of states (18 atoms, 72 k-points, 576-point k-mesh for the density of states): 37 s on 16 vCPUs (AMD EPYC).", "Together these used 33 vCPU-minutes."]}}